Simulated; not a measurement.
{"formula": "BaIn2(P2O7)2", "space_group": "C2/c", "property": "Seebeck coefficient against doping and temperature", "of": {"carriers": "electrons"}, "method": {"name": "Boltzmann equation at a constant relaxation time, on HSE06's bands with spin–orbit coupling, as our own script fitted them to its levels and r²SCAN's", "program": "The DFT code and BoltzTraP2 26.3.1", "known_error": "In our only tests with gaps over 1 eV in r²SCAN, on three oxides and TiCoSb, whose gaps reach 2.2 eV, it fell short of all 14 measured coefficients, typically by a third. Our checks add no k-points between the lines that a note describes, so a value can occasionally be off by several times what they show, above all where many bands cross near an edge, as in a supercell."}, "notes": ["Each mass is that of one parabolic band with as many electrons and the same conductivity or Seebeck coefficient.", "The values without an axis are for grains of all orientations side by side. In so low a symmetry the axes are the conductivity's principal ones, which are found anew at each doping and temperature.", "While one sign of carrier conducts, the coefficient depends on how the relaxation time changes with energy, and not on its length. The second set of values has scattering in proportion to the density of states, which in doped crystals missed measurements by more, nearly always falling short, and sometimes had the wrong sign.", "The highest power factor is sought among the dopings of 10¹⁷ to 10²¹ per cm³ that give the coefficient the carriers' own sign, and leave the Fermi level within 0.5 eV of the gap.", "Doping only moves the Fermi level in the static crystal's bands, which is crude at 10²¹ per cm³. Phonon drag and polarons are left out, and whether the crystal can be so doped or so heated isn't calculated.", "The remaining notes are on the crystal's structure and ground state.", "The gap in r²SCAN is typically 20 to 30% too narrow, by our tests."], "values": {"net_doping_per_cm3": [1e+18, 1e+19, 1e+20, 1e+21], "seebeck_coefficient_microvolt_per_K": {"300 K": [-404, -213, -68, null], "600 K": [-494, -298, -125, null], "900 K": [-548, -351, -167, null]}, "seebeck_coefficient_with_scattering_by_density_of_states_microvolt_per_K": {"300 K": [-359, -172, -43, null], "600 K": [-446, -252, -86, null], "900 K": [-497, -301, -121, null]}, "seebeck_coefficient_by_axis_microvolt_per_K": {"best conducting": {"300 K": [-404, -213, -69, null], "600 K": [-495, -299, -126, null], "900 K": [-549, -352, -169, null]}, "second": {"300 K": [-404, null, -68, null], "600 K": [-494, -298, -124, null], "900 K": [-547, -351, -166, null]}, "third": {"300 K": [-404, -213, -68, null], "600 K": [-494, -298, -124, null], "900 K": [-546, -350, -165, null]}}, "conductivity_over_relaxation_time_1e18_per_ohm_m_s": {"300 K": [0.055, 0.55, 5.3, null], "600 K": [0.054, 0.53, 5.1, null], "900 K": [0.052, 0.52, 5.0, null]}, "conductivity_over_relaxation_time_by_axis_1e18_per_ohm_m_s": {"best conducting": {"300 K": [0.059, 0.59, 5.6, null], "600 K": [0.057, 0.57, 5.5, null], "900 K": [0.056, 0.55, 5.4, null]}, "second": {"300 K": [0.054, null, 5.1, null], "600 K": [0.052, 0.52, 4.9, null], "900 K": [0.05, 0.5, 4.8, null]}, "third": {"300 K": [0.053, 0.53, 5.1, null], "600 K": [0.052, 0.51, 4.9, null], "900 K": [0.05, 0.5, 4.8, null]}}, "fermi_level_above_the_conduction_band_bottom_eV": {"300 K": [-0.05, 0.01, 0.15, null], "600 K": [-0.17, -0.04, 0.13, null], "900 K": [-0.3, -0.12, 0.11, null]}, "conductivity_mass_in_electron_masses": {"300 K": [0.51, 0.51, 0.54, null], "600 K": [0.53, 0.53, 0.55, null], "900 K": [0.55, 0.55, 0.57, null]}, "seebeck_mass_in_electron_masses": {"300 K": [0.5, 0.5, 0.5, null], "600 K": [0.5, 0.5, 0.51, null], "900 K": [0.51, 0.51, 0.51, null]}, "highest_power_factor_over_relaxation_time_1e10_W_per_m_K2_s": {"300 K": 2.9, "600 K": 8.0, "900 K": 14}, "doping_at_that_power_factor_per_cm3": {"300 K": 3e+19, "600 K": 8e+19, "900 K": 2e+20}, "seebeck_coefficient_at_that_power_factor_microvolt_per_K": {"300 K": -133, "600 K": -137, "900 K": -138}, "gap_of_these_bands_eV": 6.19}, "structure": {"cell": {"a": 10.946, "b": 10.685, "c": 9.914, "beta": 103.54}, "sites": [["Ba", "4c", 0.25, 0.25, 0], ["In", "4a", 0, 0, 0], ["In", "4e", 0, 0.4462, 0.25], ["P", "8f", 0.0559, 0.309, 0.5605], ["P", "8f", 0.2245, 0.0449, 0.3002], ["O", "8f", 0.0158, 0.1785, 0.5941], ["O", "8f", 0.0373, 0.402, 0.9017], ["O", "8f", 0.0683, 0.3198, 0.4129], ["O", "8f", 0.1347, 0.0863, 0.1666], ["O", "8f", 0.1637, 0.0143, 0.418], ["O", "8f", 0.187, 0.4386, 0.2143], ["O", "8f", 0.1905, 0.3301, 0.6639]], "relaxed_in": "r²SCAN", "starting_structure": "a calculated one from the Materials Project"}, "ground_state": {"method": "r²SCAN", "program": "dft", "energy_above_hull_meV_per_atom": 0, "magnetic_order": "none"}, "notes_on_the_results": {"notes": ["The bands are r²SCAN's, corrected by a fit to HSE06's own levels at 34 k-points. Near the edges the fit misses a point that is left out of it by about 2 meV, on average.", "The bands have a gap of 6.19 eV.", "Within 0.3 eV of their bottom, the conduction bands have minima at Γ (one valley).", "The sums count the calculated bands' states within 1.2 eV of the band edges, with BoltzTraP2's limit on the Fermi function's argument (fd._FD_XMAX) set to 60. For the second set, our script finds the mean squared velocity at each energy in bins of 0.005 meV, on up to eight randomly shifted k-meshes.", "BoltzTraP2 interpolated the bands from 313 k-points that symmetry leaves distinct, and misses further points near the edges by about 1 meV. The crystal's lattice planes lie up to 9.6 Å apart, so each k-point near a band edge was put on a line of 12 across the zone, at right angles to those planes. As a check, the sums were repeated with lines of half as many, and with a Fourier series that is smoother from one line to the next, each time with other random shifts. That changes the given tables of Seebeck coefficients and conductivities by 5% or less, with a coefficient's size taken as at least 86 μV/K and at most 500. Any that it changes by over 5%, or doesn't give, is null, as is an axis's coefficient wherever its conductivity is. So is any mass or power factor that rests on one, or itself changes by over 10%, or whose best doping isn't settled.", "A Seebeck coefficient is also null where the Fermi level would lie over 0.5 eV beyond the gap, which wasn't calculated."]}, "run_times": {"this_property": ["r²SCAN+SOC single point with band energies, 5 runs (42 atoms, 18 k-points): from 29 s (bands at 4 k-points) to 90 s (bands at 40 k-points) on 16 vCPUs (AMD EPYC), summing to 5.6 min.", "Gaussian-process model of a hybrid's correction to the bands, 3 runs: 1 s each on 4 vCPUs (AMD EPYC), summing to 3 s.", "HSE06+SOC single point with band energies, 5 runs (42 atoms, 9 k-points, bands at 6 k-points, light settings): 1.9 to 2.5 min each on 32 vCPUs (AMD EPYC), summing to 11 min.", "r²SCAN+SOC single point with band energies, 4 runs (42 atoms, 18 k-points): from 4.0 min to 9.9 min (both of those: bands at 54 k-points) on 16 vCPUs (Intel Xeon), summing to 28 min.", "BoltzTraP2, band interpolation and Boltzmann transport, 3 runs (42 atoms, 24 bands): from 23 s (313 irreducible k-points) to 30 s (217 irreducible k-points) on 4 vCPUs (AMD EPYC), summing to 82 s.", "BoltzTraP2, band interpolation and search for valleys (42 atoms, 24 bands, 104 irreducible k-points): 2 s on 4 vCPUs (AMD EPYC).", "Together these used 15 vCPU-hours."]}}